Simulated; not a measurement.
{"formula": "C16H18ClN3O", "space_group": "P-1", "property": "band gap", "method": {"name": "HSE06, without phonons or spin–orbit coupling, but for the values that name the coupling", "program": "dft", "known_error": ""}, "notes": ["Coordinates of k are in the reciprocal axes of the conventional cell."], "caution": "The crystal's structure or ground state is in some doubt; see the notes after the results.", "structure": {"cell": {"a": 5.016, "b": 9.688, "c": 14.911, "alpha": 103.01, "beta": 92.42, "gamma": 90.19}, "sites": [["C", "2i", -0.0468, 0.2695, 0.5006], ["C", "2i", -0.0201, 0.3381, 0.419], ["C", "2i", 0.082, 0.7651, 0.6738], ["C", "2i", 0.1879, 0.1896, 0.7958], ["C", "2i", 0.2038, 0.6331, 0.9281], ["C", "2i", 0.293, 0.2745, 0.7425], ["C", "2i", 0.3263, 0.7924, 0.5006], ["C", "2i", 0.3063, 0.1989, 0.8834], ["C", "2i", 0.3316, 0.85, 0.6743], ["C", "2i", 0.3821, 0.9042, 0.5898], ["C", "2i", 0.3459, 0.1342, 0.1112], ["C", "2i", 0.3671, 0.6254, 0.1377], ["C", "2i", 0.4082, 0.1801, 0.0274], ["C", "2i", 0.4096, 0.7215, 0.9903], ["C", "2i", 0.5116, 0.3652, 0.7766], ["C", "2i", 0.4722, 0.71, 0.0825], ["H", "2i", 0.0166, 0.1205, 0.7716], ["H", "2i", -0.0048, 0.3478, 0.5648], ["H", "2i", 0.0063, 0.6803, 0.9357], ["H", "2i", 0.0921, 0.706, 0.7282], ["H", "2i", 0.0837, 0.161, 0.3094], ["H", "2i", 0.0914, 0.0593, 0.9446], ["H", "2i", 0.1582, 0.5731, 0.5737], ["H", "2i", 0.0999, 0.1849, 0.4976], ["H", "2i", 0.1919, 0.5291, 0.9449], ["H", "2i", 0.2054, 0.2738, 0.6749], ["H", "2i", 0.1807, 0.3826, 0.4189], ["H", "2i", 0.2479, 0.994, 0.5898], ["H", "2i", 0.2515, 0.6151, 0.8558], ["H", "2i", 0.2012, 0.5532, 0.1138], ["H", "2i", 0.3516, 0.8384, 0.4409], ["H", "2i", 0.2659, 0.8329, 0.8387], ["H", "2i", 0.4713, 0.7069, 0.4954], ["H", "2i", 0.5854, 0.9471, 0.5958], ["O", "2i", 0.1206, 0.0869, 0.1205], ["N", "2i", 0.2384, 0.1341, 0.9512], ["N", "2i", 0.4569, 0.8487, 0.8221], ["N", "2i", 0.5053, 0.8873, 0.7414], ["Cl", "2i", 0.3744, 0.5233, 0.2914]], "relaxed_in": "r²SCAN+rVV10", "starting_structure": "a measured one from the Crystallography Open Database"}, "values": {"band_gap_eV": 3.25, "gap_type": "direct", "valence_top_at": "zone-boundary point k = (0.5, 0.5, −0.5)", "conduction_bottom_at": "zone-boundary point k = (0.5, 0.5, −0.5)", "least_direct_gap_eV": 3.25, "band_gap_with_spin_orbit_eV": 3.25}, "ground_state": {"method": "r²SCAN+rVV10", "program": "dft", "energy_above_hull_meV_per_atom": 198, "band_gap_eV": 2.57, "magnetic_order": "none"}, "notes_on_the_results": {"notes": ["The valence bands are as high at the zone-boundary point k = (0.5, −0.5, 0), to within 0.01 eV.", "Spin–orbit coupling doesn't change the gap in r²SCAN on this structure, and so is taken not to change HSE06's.", "The remaining notes are on the crystal's structure and ground state.", "The crystal's relaxation moved far from the starting structure.", "Its volume ends 8% smaller than in the measured structure from which it began. The calculation leaves out thermal and zero-point expansion."]}, "run_times": {"this_property": ["HSE06 single point with band energies (78 atoms, 18 k-points, bands at 6 k-points): 1.8 min on 32 vCPUs (Intel Xeon).", "r²SCAN single point, 2 runs (78 atoms): 15 s (20 k-points) and 56 s (60 k-points) on 16 vCPUs (Intel Xeon).", "r²SCAN single point with band energies, 2 runs (78 atoms, 20 k-points): 34 s (bands at 25 k-points) and 44 s (bands at 81 k-points) on 16 vCPUs (Intel Xeon).", "r²SCAN+SOC single point with band energies (78 atoms, 20 k-points, with a search for the band edges over many further k-points): 21 s on 16 vCPUs (AMD EPYC).", "Together these used 1.7 vCPU-hours.", "Of these, the runs added for a study of the band edges with spin–orbit coupling (methods run: r²SCAN, r²SCAN+SOC) used 45 vCPU-minutes.", "A calculation may also rest on runs that weren't added for it."]}}